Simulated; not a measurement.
{"material": "Yb on diamond(001)", "family": "contacts to diamond", "design": {"semiconductor": "diamond", "face": "(001)", "contact": "Yb", "termination": null}, "name": "Yb on diamond(001)", "semiconductor": "diamond", "semiconductor_face": "(001)", "contact": "Yb", "contact_structure": "fcc", "contact_space_group": "Fm-3m", "spin": "none, so any magnetic order is left out", "terminating_element": null, "segregated_element": null, "method": "Periodic cells of alternating semiconductor and contact, each with two interfaces and its own orientation of the contact, which takes the strain. The learned potential PET-MAD chose each cell's endings and arrangement. Our DFT code then relaxed all but the semiconductor's middle in r²SCAN (PAW, 480 eV). A barrier joins r²SCAN's Fermi level to the bulk's HSE06 band edges through the electrostatic potential in that middle, with spin–orbit coupling in the valence edge. It and the interface energy are means of the cell's two interfaces. The interface energy is against the bulk semiconductor and the strained contact, whose strain energy is r²SCAN's, at the chemical potentials given, which are in the middle of any range that is left free, and against the pure element for any added atoms. What any stress in that crystal adds to their difference is taken out. The comparison with measurements doesn't test that strain energy. The interface energy with no reservoir has each cell at the potentials that favour it least, of those that the two crystals allow. A relaxation has settled once its forces are under 0.12 eV/Å and the next step promises under 0.03 eV, or once they are under 0.35 eV/Å and two steps have gained under 0.03 eV.", "check_against_measurements": {"summary": "This method failed its comparison with measurements on such contacts. Against published hole barriers of 38 contacts on bare or terminated diamond, it was 0.62 eV off (root mean square), and 0.31 eV too high on average. The difference between two contacts or terminations was 0.66 eV off, which ties with the 0.67 eV of predicting none. Compounds and interface energies are unchecked. That comparison came before terminated faces were made to keep their order, and a rerun of most of those cases was no better. The calculated gap is 5.30 eV, against a measured 5.47 (as quoted by Baumann and Nemanich, Journal of Applied Physics 83, 2072, 1998). So these values are this method's, and aren't known to be a real contact's.", "properties": {}}, "notes": ["with one cell, the barrier is that of the arrangement found, and another search could give a different one", "every interface is clean and at 0 K; the search lets the outer 3 to 4 Å of each crystal mix, which for a reactive metal can take up most or all of the contact, as that may be only 11 Å thick", "the search is short and can miss the lowest arrangement, and the barriers have no image lowering or band bending", "the k-mesh is shifted to leave out the zone's centre, so states at a band's very edge aren't sampled; a negative barrier means that the Fermi level lies in the band, and its size is rough", "VASP supplied the band edges' small steps from the k-mesh to the true extrema, and the spin–orbit shift"], "electron_barrier_eV": 4.43, "hole_barrier_eV": 0.86, "hse06_band_gap_eV": 5.3, "interface_energy_J_per_m2": 2.39, "interface_energy_with_no_reservoir_J_per_m2": 2.39, "values_are": "means over the cells", "cells_without_a_result": 0, "barrier_standard_error_eV": 0.14, "barrier_standard_error_is": "from the 0.14 eV by which such a contact's cells usually scatter", "chemical_potentials_against_the_elements_eV": {"C": 0.0, "Yb": 0.0}, "cells": [{"contact_face": "(100)", "contact_strains_percent": [-3.2, -3.2], "area_angstrom2": 25.4, "formula": "C88Yb10", "electron_barrier_eV": 4.43, "hole_barrier_eV": 0.86, "interface_energy_J_per_m2": 2.39, "k_mesh": [6, 6, 1], "largest_force_eV_per_angstrom": 0.105, "relaxation_settled": true, "thickest_mixed_layer_angstrom": 0.0, "contact_atoms": 10, "contact_atoms_over_3.6_angstrom_from_the_semiconductors": 6, "structure_from_the_learned_potential": {"lattice_angstrom": [[5.035, 0.0, 0.0], [0.0, 5.035, 0.0], [-1.253, -0.003, 34.858]], "species": ["Yb", "Yb", "Yb", "Yb", "C", "C", "C", "C", "C", "C", "C", "C", "C", "C", "C", "C", "C", "C", "C", "C", "C", "C", "C", "C", "C", "C", "C", "C", "C", "C", "C", "C", "C", "C", "C", "C", "C", "C", "C", "C", "C", "C", "C", "C", "C", "C", "C", "C", "C", "C", "C", "C", "C", "C", "C", "C", "C", "C", "C", "C", "C", "C", "C", "C", "C", "C", "C", "C", "C", "C", "C", "C", "C", "C", "C", "C", "C", "C", "C", "C", "C", "C", "C", "C", "C", "C", "C", "C", "C", "C", "C", "C", "Yb", "Yb", "Yb", "Yb", "Yb", "Yb"], "cartesian_positions_angstrom": [[3.765, 5.031, -14.738], [1.247, 2.512, -14.729], [3.775, 2.517, -11.811], [1.257, 5.032, -11.34], [0.006, 1.714, -9.722], [0.005, 3.318, -9.72], [2.513, 1.718, -9.722], [2.514, 3.318, -9.72], [3.776, 3.681, -8.921], [3.777, 1.359, -8.922], [1.259, 3.671, -8.916], [1.26, 1.364, -8.915], [3.778, 5.037, -8.113], [1.26, -0.001, -8.099], [3.777, 2.519, -7.906], [1.258, 2.518, -7.901], [5.033, 5.036, -7.177], [2.52, -0.0, -7.176], [2.519, 2.518, -7.062], [5.035, 2.518, -7.062], [5.036, 3.792, -6.227], [5.035, 1.244, -6.227], [2.519, 1.244, -6.225], [2.518, 3.791, -6.225], [1.257, 1.243, -5.338], [1.258, 3.793, -5.337], [3.778, 1.244, -5.337], [3.778, 3.793, -5.338], [1.258, 2.518, -4.454], [3.778, 2.519, -4.453], [1.259, 0.001, -4.442], [3.777, 5.036, -4.442], [2.518, 2.518, -3.561], [2.518, 0.0, -3.561], [0.0, 2.518, -3.561], [0.0, 0.0, -3.561], [2.518, 3.777, -2.67], [2.518, 1.259, -2.67], [0.0, 3.777, -2.67], [0.0, 1.259, -2.67], [3.777, 1.259, -1.78], [3.777, 3.777, -1.78], [1.259, 1.259, -1.78], [1.259, 3.777, -1.78], [3.777, 2.518, -0.89], [3.777, 5.036, -0.89], [1.259, 2.518, -0.89], [1.259, 5.036, -0.89], [0.0, 0.0, 0.0], [0.0, 2.518, 0.0], [2.518, 0.0, 0.0], [2.518, 2.518, 0.0], [0.0, 1.259, 0.89], [0.0, 3.777, 0.89], [2.518, 1.259, 0.89], [2.518, 3.777, 0.89], [1.259, 3.777, 1.78], [1.259, 1.259, 1.78], [3.777, 3.777, 1.78], [3.777, 1.259, 1.78], [1.259, 0.0, 2.67], [1.259, 2.518, 2.67], [3.777, 0.0, 2.67], [3.777, 2.518, 2.67], [2.518, 2.518, 3.561], [2.518, 0.0, 3.561], [5.036, 2.518, 3.561], [5.036, 0.0, 3.561], [5.036, 3.791, 4.45], [2.518, 3.791, 4.449], [2.518, 1.244, 4.45], [-0.001, 1.244, 4.45], [1.26, 3.79, 5.338], [3.776, 1.245, 5.339], [3.776, 3.79, 5.337], [1.259, 1.245, 5.338], [1.259, 2.517, 6.175], [3.773, 2.518, 6.176], [3.774, -0.001, 6.287], [1.26, 5.035, 6.287], [5.034, 2.517, 7.013], [2.516, 2.52, 7.021], [5.035, 5.035, 7.209], [2.516, 0.001, 7.222], [5.034, 1.364, 8.027], [5.033, 3.671, 8.027], [2.516, 3.681, 8.034], [2.516, 1.358, 8.033], [3.779, 3.319, 8.835], [1.253, 3.316, 8.833], [1.252, 1.717, 8.834], [3.78, 1.716, 8.836], [5.035, 5.034, 10.443], [2.52, 2.516, 10.927], [5.031, 2.517, 13.842], [2.513, 5.035, 13.848], [2.513, 2.513, 16.985], [5.03, 5.03, 16.987]]}, "structure_relaxed_in_r2scan": {"lattice_angstrom": [[5.035, 0.0, 0.0], [0.0, 5.035, 0.0], [-1.236, 0.004, 33.716]], "species": ["Yb", "Yb", "Yb", "Yb", "C", "C", "C", "C", "C", "C", "C", "C", "C", "C", "C", "C", "C", "C", "C", "C", "C", "C", "C", "C", "C", "C", "C", "C", "C", "C", "C", "C", "C", "C", "C", "C", "C", "C", "C", "C", "C", "C", "C", "C", "C", "C", "C", "C", "C", "C", "C", "C", "C", "C", "C", "C", "C", "C", "C", "C", "C", "C", "C", "C", "C", "C", "C", "C", "C", "C", "C", "C", "C", "C", "C", "C", "C", "C", "C", "C", "C", "C", "C", "C", "C", "C", "C", "C", "C", "C", "C", "C", "Yb", "Yb", "Yb", "Yb", "Yb", "Yb"], "cartesian_positions_angstrom": [[3.768, 5.046, -14.454], [1.252, 2.529, -14.439], [3.775, 2.52, -11.574], [1.258, 5.036, -11.141], [0.0, 1.676, -9.739], [0.0, 3.358, -9.738], [2.517, 1.676, -9.738], [2.516, 3.358, -9.738], [3.776, 3.696, -8.922], [3.776, 1.342, -8.922], [1.258, 3.686, -8.918], [1.258, 1.35, -8.919], [3.776, 5.036, -8.107], [1.259, 0.001, -8.093], [3.776, 2.519, -7.925], [1.258, 2.517, -7.919], [5.032, 5.035, -7.178], [2.52, -0.0, -7.178], [2.519, 2.518, -7.074], [5.033, 2.517, -7.074], [5.035, 3.791, -6.231], [5.035, 1.243, -6.232], [2.518, 1.244, -6.232], [2.517, 3.792, -6.231], [1.258, 1.245, -5.343], [1.258, 3.791, -5.342], [3.776, 1.245, -5.342], [3.776, 3.791, -5.342], [1.259, 2.518, -4.456], [3.777, 2.518, -4.455], [1.258, 0.001, -4.445], [3.777, 5.036, -4.445], [2.518, 2.518, -3.561], [2.518, 0.0, -3.561], [0.0, 2.518, -3.561], [0.0, 0.0, -3.561], [2.518, 3.777, -2.67], [2.518, 1.259, -2.67], [0.0, 3.777, -2.67], [0.0, 1.259, -2.67], [3.777, 1.259, -1.78], [3.777, 3.777, -1.78], [1.259, 1.259, -1.78], [1.259, 3.777, -1.78], [3.777, 2.518, -0.89], [3.777, 5.036, -0.89], [1.259, 2.518, -0.89], [1.259, 5.036, -0.89], [0.0, 0.0, 0.0], [0.0, 2.518, 0.0], [2.518, 0.0, 0.0], [2.518, 2.518, 0.0], [0.0, 1.259, 0.89], [0.0, 3.777, 0.89], [2.518, 1.259, 0.89], [2.518, 3.777, 0.89], [1.259, 3.777, 1.78], [1.259, 1.259, 1.78], [3.777, 3.777, 1.78], [3.777, 1.259, 1.78], [1.259, 0.0, 2.67], [1.259, 2.518, 2.67], [3.777, 0.0, 2.67], [3.777, 2.518, 2.67], [2.518, 2.518, 3.561], [2.518, 0.0, 3.561], [5.036, 2.518, 3.561], [5.036, 0.0, 3.561], [5.035, 3.791, 4.453], [2.518, 3.79, 4.454], [2.517, 1.246, 4.454], [0.0, 1.245, 4.454], [1.259, 3.792, 5.343], [3.776, 1.246, 5.344], [3.777, 3.792, 5.343], [1.259, 1.246, 5.344], [1.26, 2.519, 6.185], [3.776, 2.519, 6.185], [3.775, 0.001, 6.289], [1.262, 5.037, 6.29], [5.036, 2.518, 7.032], [2.518, 2.516, 7.036], [5.036, 5.036, 7.206], [2.519, -0.0, 7.22], [5.036, 1.351, 8.032], [5.036, 3.686, 8.032], [2.518, 3.692, 8.034], [2.518, 1.342, 8.036], [3.778, 3.36, 8.852], [1.259, 3.36, 8.852], [1.259, 1.678, 8.852], [3.778, 1.677, 8.852], [5.036, 5.038, 10.256], [2.519, 2.521, 10.691], [5.039, 2.528, 13.599], [2.522, 5.046, 13.609], [2.524, 2.53, 16.443], [5.042, 5.047, 16.448]]}}], "notes_on_the_results": {"notes": ["Yb's 4f shell is in the valence; the metal's lattice, and so the strain energy that the interface energy rests on, depends on how that shell is treated", "a thin film of so reactive a metal may not keep the strain whose energy is taken out of the interface energy, and that strain energy is worth about 0.01 J/m², or under 1% of the interface energy", "the learned potential has this contact's own cell up to 9% from r²SCAN's, so its choice of cells is less sure"]}, "run_times": ["structure search with the learned potential PET-MAD, 2 runs (98 to 146 atoms): 519 to 997 s each on 16 vCPUs (AMD EPYC).", "r²SCAN relaxation in our DFT code (98 atoms): 913 s on 16 vCPUs (AMD EPYC).", "r²SCAN single point in our DFT code (98 atoms): 572 s on 16 vCPUs (Intel Xeon).", "r²SCAN relaxation of the bulk contact, strained and unstrained, in our DFT code (1 atoms): 23 s on 4 vCPUs (AMD EPYC)."]}